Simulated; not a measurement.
{"formula": "CaAg2NpCl8", "space_group": "P2/m", "property": "magnetic ground state among collinear orders", "method": {"name": "r²SCAN+rVV10", "program": "dft", "known_error": "On compounds of Ce, Yb and the actinides in our tests, it told rightly whether a magnet has a net moment or is an antiferromagnet in 29 of 41, and gave moments to 30 of 43 that have no magnetic order."}, "notes": ["The moments are spins alone, and a site's is that within a sphere whose radius is about 0.4 of its atom's shortest bond.", "The values with spin–orbit coupling rest on a further run, with no atom moved and the spins started along c. All the others leave it out. A small change in an actinide's spin doesn't show that the coupling matters little.", "A partly filled 5f shell has several states in r²SCAN, and a calculation can end in one that is up to 0.1 eV per atom above the lowest, with another gap and another ranking of the magnetic orders.", "The moments on neptunium are the spins alone, without the orbital moment, which opposes the spin and is usually as large or larger. The real moments on neptunium, and their order, may be quite different, or they may vanish.", "r²SCAN puts the filled 5f levels of neptunium too high and the empty ones too low, so the real gap may be much wider than r²SCAN's, as it was by 1.5 to 2 eV in our tests of three dioxides."], "caution": "Some of these results are doubtful; see the notes after them.", "structure": {"cell": {"a": 6.113, "b": 8.129, "c": 6.397, "beta": 92.85}, "sites": [["Ag", "2i", 0, 0.2404, 0], ["Ca", "1g", 0.5, 0, 0.5], ["Np", "1h", 0.5, 0.5, 0.5], ["Cl", "2m", 0.2421, 0, 0.1584], ["Cl", "2n", 0.2409, 0.5, 0.1642], ["Cl", "4o", 0.264, 0.2632, 0.6537]], "relaxed_in": "r²SCAN+rVV10", "starting_structure": "a calculated one from the Alexandria database"}, "values": {"magnetic_order": "antiferromagnetic", "kind_of_order_is_decided_in_this_method": false, "net_moment_μB_per_formula_unit": 0.0, "site_moments_μB": {"Np": [2.89, -2.89]}, "with_spin_orbit": {"sizes_of_spin_moments_μB": {"Np": 2.74}}, "without_it_on_the_same_k_points": {"sizes_of_spin_moments_μB": {"Np": 2.89}}, "list_of_orders": [{"order": "the ground state's order (spins opposed in all of the Np–Np pairs at 6.11 Å, none at 6.40 Å and all at 8.13 Å)", "energy_meV_per_magnetic_atom": -0.6}, {"order": "spins opposed in all of the Np–Np pairs at 6.11 Å, none at 6.40 Å and none at 8.13 Å", "energy_meV_per_magnetic_atom": -0.5}, {"order": "spins opposed in none of the Np–Np pairs at 6.11 Å, all at 6.40 Å and all at 8.13 Å", "energy_meV_per_magnetic_atom": -0.5}, {"order": "spins opposed in none of the Np–Np pairs at 6.11 Å, all at 6.40 Å and none at 8.13 Å", "energy_meV_per_magnetic_atom": -0.4}, {"order": "parallel spins", "energy_meV_per_magnetic_atom": 0}]}, "ground_state": {"method": "r²SCAN+rVV10", "program": "dft", "energy_above_hull_meV_per_atom": 32}, "notes_on_the_results": {"notes": ["By their coarse meshes of k-points, the list's energies can be several meV off.", "The lowest orders that were compared lie within 1 meV per magnetic atom of each other, so in this method the crystal would order only below about 10 K, if at all, unless other pairs of spins couple more strongly.", "The crystal's relaxation began in space group P-1 with 12 atoms in the primitive cell, and ended within 0.03 Å of the higher symmetry of space group P2/m.", "The crystal's strongest bonds, judged by their lengths, formed layers before its relaxation, and now form a three-dimensional network.", "The magnetic order is undecided, since the lowest states are too close to rank with confidence. One of them has a net moment of 3.0 μB per formula unit, and the values are for another. Spins are opposed in all of the Np–Np pairs at 6.11 Å and in none at 6.40 Å. The spins form alternating (110) layers, 4.9 Å apart. With its spins parallel, the net moment is 3.00 μB per formula unit, which counts the spin outside the spheres too.", "This is the lowest state found from 13 collinear starts. The list's distances and energies, per Np, are from rougher runs with fewer k-points, on the structure relaxed from parallel spins. With the two compared states relaxed and with the full k-points, this state lies 0.6 meV per Np below parallel spins. The gap depends on the order: in r²SCAN+rVV10 and on the same k-points, another state, with a net moment of 3.0 μB per formula unit, has a gap that is 0.10 eV narrower. The list leaves out further states, from −0.2 up."]}}